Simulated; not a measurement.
{"formula": "ScMnNi", "space_group": "Imma", "property": "Bader charges", "method": {"name": "r²SCAN, with Bader's analysis of the density", "program": "our DFT code", "known_error": "In our tests on over 100 crystals, our DFT code's and VASP's mean charges of an element differed by 0.01 e in the median, and by about 0.3 e at most, in perchlorates, where our DFT code's match a calculation with all the electrons."}, "notes": ["A Bader charge is not an oxidation state: in a salt it's usually smaller, and in an alloy it also counts how the atoms share the space.", "Our own script averages the atoms' charges, and gives any maximum of the density on a bond between two like atoms of a non-metal or metalloid to those atoms.", "Electrons between the atoms, as in an electride, count as an atom's unless the density has a maximum there.", "The remaining notes are on the crystal's structure and ground state.", "r²SCAN can give a metal moments that are too large, or that the real one lacks, and can choose the wrong order.", "r²SCAN's large moments on Mn made several metals' volumes over 5% too large in our tests."], "values": {"mean_charges_e": {"Sc": 1.42, "Mn": -0.3, "Ni": -1.12}, "mean_basin_volumes_Å3": {"Sc": 11.6, "Mn": 16.0, "Ni": 17.5}}, "structure": {"cell": {"a": 5.188, "b": 5.074, "c": 6.846}, "sites": [["Sc", "4e", 0, 0.25, 0.6303], ["Mn", "4c", 0.25, 0.25, 0.25], ["Ni", "4a", 0, 0, 0]], "relaxed_in": "r²SCAN", "starting_structure": "a calculated one from the Alexandria database"}, "ground_state": {"method": "r²SCAN", "program": "our DFT code", "energy_above_hull_meV_per_atom": 0, "magnetic_order": "ferromagnetic"}, "run_times": {"this_property": ["Our DFT code, r²SCAN single point with Bader charges (6 atoms, 10×10×10 k-mesh, spin-polarised): 77 s on 4 vCPUs (AMD EPYC)."]}}